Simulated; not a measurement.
{"formula": "Pu2Mo3Si4", "space_group": "P2_1/c", "property": "electric field gradients and quadrupole couplings", "method": {"name": "r²SCAN", "program": "dft", "known_error": "In our tests on 74 crystals, none a known magnet or with a U, 83 quadrupole couplings lay typically 10% from the measured ones, but small ones can be far off, and in four salts with nearly degenerate d orbitals Fe's Mössbauer splittings were mostly 1.6 to 3 times too large."}, "notes": ["The gradients are for atoms at rest. Vzz is the tensor's principal value of largest size. A coupling is the size of eQVzz/h, for the isotope's tabulated quadrupole moment Q (Stone, IAEA, INDC(NDS)-0833, 2021). A site's number counts its element's sites in the structure's order.", "Spin–orbit coupling is left out, which can move the gradients at and beside Pu. In our tests it moved some heavy elements' by next to nothing, and Bi's in Bi₂Se₃ by over half.", "The gradients are those of the magnetic state, whose order, uneven filling of the orbitals or slight distortion can give a site a gradient or an asymmetry that the structure's symmetry forbids. Where it makes a site's atoms differ, the largest is given. An NQR line leaves out the hyperfine field of that order, which would split it.", "The remaining notes are on the crystal's structure and ground state.", "A partly filled 5f shell has several states in r²SCAN, and a calculation can end in one that is up to 0.1 eV per atom above the lowest, with another gap and another ranking of the magnetic orders. In our tests, r²SCAN's volumes for metals with moments on plutonium ran from 6% too small to 10% too large.", "The ground state's moments on plutonium are the spins alone, without the orbital moments that spin–orbit coupling brings. The real moments on plutonium, and their order, may be quite different, and in many such metals they vanish.", "DFT can miss strong correlation in the 5f bands of plutonium, so the real states at the Fermi level may be quite different.", "r²SCAN can give a metal moments that are too large, or that the real one lacks, and can choose the wrong order."], "caution": "Some of these results are doubtful; see the notes after them.", "structure": {"cell": {"a": 6.892, "b": 6.907, "c": 6.772, "beta": 109.29}, "sites": [["Pu", "4e", 0.3127, 0.1649, 0.439], ["Mo", "2a", 0, 0, 0], ["Mo", "4e", 0.247, 0.6664, 0.2498], ["Si", "4e", -0.002, 0.1308, 0.6293], ["Si", "4e", 0.4102, 0.5455, 0.6276]], "relaxed_in": "r²SCAN", "starting_structure": "a calculated one from the Materials Project"}, "values": {"sites": {"Pu": {"Vzz_1e21_V_per_m2": null}, "Mo1": {"Vzz_1e21_V_per_m2": 2.82, "asymmetry": 0.41, "Vzz_axis": "at 73° to its shortest bond (to Si)", "isotope": "95Mo", "quadrupole_coupling_size_MHz": 1.5, "highest_NQR_line_MHz": 0.437}, "Mo2": {"Vzz_1e21_V_per_m2": 4.6, "asymmetry": 0.29, "Vzz_axis": "at 55° to its shortest bond (to Si)", "isotope": "95Mo", "quadrupole_coupling_size_MHz": 2.45, "highest_NQR_line_MHz": 0.722}, "Si1": {"Vzz_1e21_V_per_m2": 2.16, "asymmetry": 0.24}, "Si2": {"Vzz_1e21_V_per_m2": 1.83, "asymmetry": 0.69}}}, "ground_state": {"method": "r²SCAN", "program": "dft", "energy_above_hull_meV_per_atom": 0, "magnetic_order": "ferromagnetic"}, "notes_on_the_results": {"notes": ["In 10²¹ V/m², Vzz comes out as +26.2 (asymmetry 0.26) at Pu. That isn't given as a value, since the f shell may be partly filled, and this calculation can't be relied on for which of its orbitals are filled.", "By Löwdin's projections, Mo1's d orbitals hold 5.26 electrons, and dxy + dx²−y² − (dxz + dyz)/2 − dz² is 0.00, with z along the axis of Vzz; Mo2's d orbitals hold 5.41 electrons, and dxy + dx²−y² − (dxz + dyz)/2 − dz² is +0.06, with z along the axis of Vzz. These counts move charge from anions to cations, so they compare only between sites with like neighbours, and to about 0.03 electron. A positive imbalance makes Vzz more positive, but uneven p orbitals, which aren't counted, often outweigh it.", "At Si1 and Si2, a coarser mesh of k-points may change the gradient by up to a quarter, or by 0.04 × 10²¹ V/m² where it is small."]}, "run_times": {"this_property": ["r²SCAN single point with electric field gradients, 2 runs (18 atoms, spin-polarised): 2.6 min (280 k-points) and 5.0 min (630 k-points) on 16 vCPUs (AMD EPYC).", "r²SCAN single point (18 atoms, 320 k-points, spin-polarised): 3.2 min on 16 vCPUs (AMD EPYC).", "Together these used 2.9 vCPU-hours."]}}